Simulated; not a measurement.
{"material": "amorphous Ge₀.₇Si₀.₃O₂ on monolayer WS₂", "family": "amorphous insulators on monolayer channels", "design": {"channel": "WS2", "host": "Ge", "guest": "Si", "share": 0.3, "nitrogen": 0}, "what": "one cell of amorphous Ge₀.₇Si₀.₃O₂", "formula": "Ge26O74Si11", "method": "Quenched from the melt with the learned potential PET-MAD, which also gave the vibrations, and relaxed with its cell in r²SCAN (our DFT code). The gap with vibrations is from one snapshot, so its difference from the gap at rest is noisy. A gap is at Γ. It passes over one filled level for every 20 anions, and up to as many empty ones that are spread over fewer than ten atoms. The optical permittivity is from r²SCAN in VASP.", "check_against_measurements": {"summary": "This method failed its check, against 20 barriers for holes by photoemission on MoS₂ and WS₂ of one or more layers. A change of insulator was 1.31 eV off (root mean square), where 0.5 was allowed and predicting no change gives 1.28. The values were 1.0 eV off, and the worst, one each of TiO₂ and ZnO, 2.5 eV. Three changes of channel on silica were 0.95 eV off, against 0.57. Six conduction edges by internal photoemission were from 0.4 eV too low to 1.4 eV too high. These figures are from before hydrogen was tethered to the anions in the melt. The channel's gap, which the barrier for electrons subtracts, is unchecked, as are the density, the permittivity and the bonds.", "properties": {}}, "caveats": ["By our own rule, a cell is partly crystallised if its cations' strongest Bragg peak is over half a perfect crystal's. Glassy ones have 0.15 to 0.4 of it, and some lie between.", "The hybrid's gaps of these glasses can miss those of real films by about 2 eV either way. Silica's is 9.9 eV against a measured 8.9 (Afanas'ev and Stesmans, 2000)."], "quench_ps": 13.8, "partly_crystallised": false, "density_g_cm3": 3.032, "optical_permittivity_zz": 2.283, "gap_ev": {"r2scan": 4.429, "hse06": 5.652, "dielectric_dependent_pbe0": 8.479, "dielectric_dependent_pbe0_with_vibrations": 8.166}, "cations": {"Ge": {"anions_around": 4.0, "median_bond_angstrom": 1.745}, "Si": {"anions_around": 4.0, "median_bond_angstrom": 1.624}}, "largest_force_left_ev_angstrom": 0.032, "structure_from_learned_potential": {"lattice_angstrom": [[12.22, 0.0, 0.0], [0.0, 12.22, 0.0], [0.0, 0.0, 12.22]], "sites_fractional": [["Ge", 0.6729, 0.9891, 0.4719], ["O", 0.4539, 0.9264, 0.2873], ["O", 0.2138, 0.1458, 0.5737], ["Si", 0.023, 0.1035, 0.3697], ["Si", 0.1135, 0.0009, 0.1731], ["Si", 0.0034, 0.7819, 0.6301], ["Si", 0.686, 0.6385, 0.7591], ["O", 0.9834, 0.4496, 0.7016], ["O", 0.3902, 0.8507, 0.8514], ["O", 0.2394, 0.981, 0.212], ["O", 0.2669, 0.8853, 0.4135], ["O", 0.0701, 0.8988, 0.0997], ["Ge", 0.7582, 0.2333, 0.1093], ["O", 0.9584, 0.5962, 0.3202], ["Ge", 0.0824, 0.0992, 0.6115], ["O", 0.5991, 0.5433, 0.7294], ["O", 0.5624, 0.0452, 0.1199], ["O", 0.6202, 0.1771, 0.7042], ["O", 0.2706, 0.7035, 0.5589], ["O", 0.0201, 0.0509, 0.4921], ["Si", 0.3553, 0.2976, 0.9173], ["O", 0.3491, 0.1095, 0.3856], ["O", 0.1189, 0.5407, 0.4724], ["O", 0.4374, 0.6873, 0.9822], ["O", 0.6557, 0.6932, 0.093], ["O", 0.9519, 0.6854, 0.5543], ["Ge", 0.8594, 0.4527, 0.7729], ["O", 0.9584, 0.4832, 0.1065], ["Ge", 0.1251, 0.2023, 0.9947], ["O", 0.2307, 0.7306, 0.9175], ["Si", 0.6473, 0.0337, 0.0161], ["O", 0.6435, 0.0505, 0.3483], ["O", 0.2639, 0.2132, 0.9635], ["O", 0.8599, 0.0621, 0.7713], ["Ge", 0.5923, 0.0514, 0.7636], ["Ge", 0.581, 0.9739, 0.2431], ["O", 0.7378, 0.2241, 0.2495], ["Ge", 0.3268, 0.9795, 0.325], ["Ge", 0.5537, 0.4898, 0.6059], ["O", 0.5067, 0.3588, 0.6349], ["O", 0.8647, 0.3871, 0.2918], ["O", 0.6432, 0.6927, 0.8718], ["O", 0.8857, 0.4096, 0.9071], ["Ge", 0.2088, 0.4572, 0.7974], ["O", 0.4112, 0.2461, 0.8074], ["O", 0.9637, 0.9261, 0.9161], ["Ge", 0.9796, 0.5819, 0.4633], ["Ge", 0.6152, 0.8381, 0.6088], ["O", 0.8076, 0.5851, 0.7782], ["O", 0.4472, 0.5706, 0.5579], ["O", 0.158, 0.3297, 0.7555], ["Ge", 0.246, 0.1928, 0.4403], ["Ge", 0.8188, 0.976, 0.6665], ["O", 0.1339, 0.175, 0.3539], ["Ge", 0.5379, 0.2849, 0.7525], ["O", 0.2716, 0.3356, 0.4284], ["O", 0.0648, 0.7367, 0.7397], ["Ge", 0.775, 0.4069, 0.538], ["O", 0.4527, 0.3187, 0.0055], ["O", 0.6594, 0.3224, 0.0642], ["O", 0.5622, 0.979, 0.5627], ["O", 0.5682, 0.5043, 0.0055], ["Si", 0.3583, 0.7264, 0.8828], ["Ge", 0.3398, 0.613, 0.6417], ["O", 0.0384, 0.151, 0.8941], ["O", 0.8915, 0.4768, 0.5004], ["O", 0.9197, 0.1808, 0.35], ["O", 0.684, 0.9385, 0.7245], ["O", 0.1099, 0.1161, 0.1064], ["Ge", 0.9709, 0.471, 0.2486], ["Ge", 0.989, 0.0361, 0.8303], ["O", 0.7881, 0.0434, 0.5437], ["O", 0.3079, 0.4204, 0.892], ["O", 0.4828, 0.8, 0.6508], ["O", 0.9968, 0.2016, 0.6677], ["O", 0.6927, 0.728, 0.6634], ["Ge", 0.7244, 0.8183, 0.0983], ["O", 0.6086, 0.3524, 0.8569], ["Ge", 0.2319, 0.8383, 0.5419], ["Ge", 0.5741, 0.6436, 0.9864], ["O", 0.3731, 0.647, 0.777], ["Ge", 0.1042, 0.6863, 0.8684], ["O", 0.7768, 0.3754, 0.6804], ["Ge", 0.1455, 0.4076, 0.4231], ["O", 0.0769, 0.3367, 0.005], ["O", 0.0299, 0.009, 0.2771], ["O", 0.7554, 0.1043, 0.0486], ["O", 0.7681, 0.2888, 0.4585], ["Si", 0.9782, 0.8445, 0.0202], ["O", 0.6798, 0.8716, 0.2238], ["O", 0.901, 0.861, 0.6621], ["Si", 0.9513, 0.3802, 0.02], ["O", 0.455, 0.027, 0.7436], ["O", 0.2813, 0.9191, 0.6482], ["O", 0.6952, 0.8446, 0.4861], ["O", 0.8887, 0.2792, 0.0787], ["O", 0.8665, 0.8198, 0.0885], ["O", 0.2525, 0.5031, 0.6684], ["O", 0.1141, 0.544, 0.8616], ["Ge", 0.0526, 0.3323, 0.659], ["O", 0.0956, 0.4083, 0.288], ["O", 0.5975, 0.0797, 0.9039], ["Ge", 0.4021, 0.8996, 0.7185], ["O", 0.6588, 0.4864, 0.51], ["O", 0.0144, 0.726, 0.9706], ["O", 0.0785, 0.0049, 0.7202], ["Si", 0.5713, 0.3749, 0.983], ["O", 0.0709, 0.328, 0.517], ["O", 0.6782, 0.9065, 0.9952], ["Si", 0.8242, 0.2705, 0.3389], ["O", 0.0907, 0.8444, 0.552]]}, "structure_after_r2scan": {"lattice_angstrom": [[12.184, 0.093, -0.119], [0.093, 12.851, -0.112], [-0.119, -0.112, 11.827]], "sites_fractional": [["Ge", 0.658, 0.0057, 0.505], ["O", 0.4639, 0.9195, 0.2835], ["O", 0.2276, 0.142, 0.5748], ["Si", 0.0283, 0.0932, 0.3658], ["Si", 0.122, 0.0038, 0.167], ["Si", 0.0215, 0.7655, 0.6142], ["Si", 0.6915, 0.6198, 0.7448], ["O", 0.9811, 0.4213, 0.6985], ["O", 0.3223, 0.8543, 0.8256], ["O", 0.2534, 0.9979, 0.1927], ["O", 0.2612, 0.8744, 0.3751], ["O", 0.09, 0.9038, 0.0892], ["Ge", 0.721, 0.261, 0.1067], ["O", 0.9556, 0.5623, 0.3188], ["Ge", 0.1017, 0.0905, 0.6126], ["O", 0.6064, 0.5283, 0.7177], ["O", 0.5608, 0.0358, 0.1226], ["O", 0.5992, 0.2058, 0.7702], ["O", 0.2986, 0.7029, 0.5283], ["O", 0.0282, 0.0483, 0.493], ["Si", 0.3389, 0.3347, 0.9625], ["O", 0.3565, 0.0936, 0.3845], ["O", 0.11, 0.5008, 0.4816], ["O", 0.4552, 0.7347, 0.9568], ["O", 0.6593, 0.7525, 0.0775], ["O", 0.9695, 0.6654, 0.5477], ["Ge", 0.8545, 0.4408, 0.7606], ["O", 0.9547, 0.4558, 0.099], ["Ge", 0.1266, 0.1968, 0.0015], ["O", 0.249, 0.6841, 0.9037], ["Si", 0.6343, 0.0499, 0.0091], ["O", 0.6237, 0.0555, 0.373], ["O", 0.2546, 0.2552, 0.0198], ["O", 0.896, 0.047, 0.7594], ["Ge", 0.5463, 0.0818, 0.7572], ["Ge", 0.5892, 0.9772, 0.2535], ["O", 0.7297, 0.2139, 0.2438], ["Ge", 0.335, 0.9728, 0.312], ["Ge", 0.5405, 0.467, 0.6042], ["O", 0.4752, 0.3649, 0.6693], ["O", 0.8681, 0.3616, 0.2915], ["O", 0.6629, 0.6762, 0.8632], ["O", 0.8607, 0.4077, 0.9015], ["Ge", 0.1972, 0.4673, 0.7949], ["O", 0.4002, 0.2676, 0.8638], ["O", 0.9826, 0.9129, 0.9014], ["Ge", 0.9741, 0.5528, 0.4675], ["Ge", 0.6326, 0.8297, 0.6457], ["O", 0.8156, 0.5713, 0.7531], ["O", 0.4384, 0.5464, 0.5474], ["O", 0.1801, 0.3444, 0.7312], ["Ge", 0.2545, 0.178, 0.4357], ["Ge", 0.8409, 0.9548, 0.6655], ["O", 0.1369, 0.1636, 0.3503], ["Ge", 0.5168, 0.3129, 0.7984], ["O", 0.2701, 0.3152, 0.4301], ["O", 0.0854, 0.7343, 0.7314], ["Ge", 0.7642, 0.3863, 0.5308], ["O", 0.4335, 0.3804, 0.0497], ["O", 0.6461, 0.3772, 0.1068], ["O", 0.5779, 0.0558, 0.6148], ["O", 0.5599, 0.554, 0.0382], ["Si", 0.3598, 0.7362, 0.8595], ["Ge", 0.3443, 0.6157, 0.6295], ["O", 0.1106, 0.1083, 0.8895], ["O", 0.8597, 0.4827, 0.5084], ["O", 0.9198, 0.1595, 0.3348], ["O", 0.7235, 0.9062, 0.728], ["O", 0.0942, 0.1184, 0.1138], ["Ge", 0.9691, 0.4438, 0.2442], ["Ge", 0.0242, 0.0181, 0.8243], ["O", 0.7977, 0.0187, 0.5413], ["O", 0.2844, 0.4397, 0.909], ["O", 0.5085, 0.8505, 0.7111], ["O", 0.0268, 0.1884, 0.6862], ["O", 0.6806, 0.7025, 0.6435], ["Ge", 0.7481, 0.8568, 0.1005], ["O", 0.5843, 0.3968, 0.8929], ["Ge", 0.2447, 0.8271, 0.51], ["Ge", 0.5831, 0.6765, 0.9828], ["O", 0.406, 0.6708, 0.7502], ["Ge", 0.1109, 0.6765, 0.8621], ["O", 0.7666, 0.362, 0.6774], ["Ge", 0.1397, 0.3773, 0.4199], ["O", 0.0419, 0.3039, 0.9712], ["O", 0.044, 0.9976, 0.2765], ["O", 0.6675, 0.1715, 0.0102], ["O", 0.7815, 0.2684, 0.4593], ["Si", 0.997, 0.8442, 0.0145], ["O", 0.7056, 0.8962, 0.2366], ["O", 0.9217, 0.8453, 0.6394], ["Si", 0.9288, 0.3616, 0.0079], ["O", 0.4056, 0.0529, 0.7508], ["O", 0.3109, 0.9209, 0.5929], ["O", 0.6298, 0.871, 0.5054], ["O", 0.8561, 0.2741, 0.0656], ["O", 0.8867, 0.8263, 0.0868], ["O", 0.2411, 0.54, 0.6815], ["O", 0.0888, 0.5422, 0.8527], ["Ge", 0.0601, 0.315, 0.6556], ["O", 0.0963, 0.3836, 0.2781], ["O", 0.5765, 0.0239, 0.888], ["Ge", 0.3851, 0.922, 0.7191], ["O", 0.6314, 0.4324, 0.4979], ["O", 0.0352, 0.7286, 0.9722], ["O", 0.1086, 0.9877, 0.7075], ["Si", 0.5538, 0.4286, 0.0228], ["O", 0.0554, 0.3033, 0.5071], ["O", 0.7367, 0.9677, 0.0174], ["Si", 0.827, 0.2494, 0.3322], ["O", 0.1054, 0.8209, 0.5304]]}, "run_times": ["r²SCAN and HSE06 on the channel in our DFT code, 2 runs (3 to 12 atoms): 22 to 28 s each on 16 vCPUs (AMD EPYC, Intel Xeon).", "melt, quench and vibrations of the glass with PET-MAD, 6 runs (111 atoms): 1,515 to 1,641 s each on 4 vCPUs (AMD EPYC).", "r²SCAN relaxation of the glass in our DFT code, 6 runs (111 atoms): 100 to 684 s each on 16 vCPUs (AMD EPYC).", "levels of the glass in our DFT code, once with HSE06 and twice with dielectric-dependent PBE0, 6 runs (111 atoms): 326 to 715 s each on 16 vCPUs (AMD EPYC, Intel Xeon).", "melt and quench of the film with PET-MAD, 16 runs (141 atoms): 900 to 4,262 s each on 4 vCPUs (AMD EPYC, Intel Xeon).", "relaxation of the sheet on the film with PET-MAD and D3, 16 runs (177 atoms): 357 to 1,102 s each on 4 vCPUs (AMD EPYC, Intel Xeon).", "r²SCAN+rVV10 relaxation of the stack in our DFT code, 16 runs (177 atoms): 71 to 198 s each on 16 vCPUs (AMD EPYC, Intel Xeon)."]}